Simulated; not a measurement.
{"formula": "YbNiIn2", "space_group": "Cmcm", "property": "a calculation that gave no result", "of": {"calculation": "the Boltzmann equation for a metal", "settings": {"spin-orbit": false, "functional": "r2SCAN"}}, "method": {"name": "An attempt at harmonic phonons and their coupling to the electrons by linear response in r²SCAN, without spin–orbit coupling, and then at the Boltzmann equation", "program": "dft"}, "notes": ["The remaining notes are on the crystal's structure and ground state.", "r²SCAN binds trivalent Yb too weakly, by about 0.6 eV for each Yb atom beyond its usual error, and divalent YbCl₂ by 0.4, in our tests against measurement. It also puts Yb's filled 4f levels too high, which narrows the gap of a compound of divalent Yb or closes it."], "caution": "The crystal's structure or ground state is in some doubt; see the notes after the results.", "structure": {"cell": {"a": 4.273, "b": 10.281, "c": 7.546}, "sites": [["Yb", "4c", 0, 0.0625, 0.25], ["Ni", "4c", 0, 0.7815, 0.25], ["In", "8f", 0, 0.352, 0.0517]], "relaxed_in": "r²SCAN", "starting_structure": "a measured one from the Crystallography Open Database"}, "ground_state": {"method": "r²SCAN", "program": "dft", "energy_above_hull_meV_per_atom": 0, "magnetic_order": "none"}, "notes_on_the_results": {"notes": ["No value is given. Its electrons' response to the phonons didn't converge. r²SCAN treats the f electrons of Yb as ordinary band electrons, which is wrong where they are nearly localised.", "The remaining notes are on the crystal's structure and ground state.", "Spin–orbit coupling takes the ground state's density of states at the Fermi level from 0.86 to 1.93 per eV per atom. So large a change may come from a sharp peak, and is then unreliable."]}, "run_times": {"this_calculation": ["r²SCAN single point, 2 runs (8 atoms): 7 s (72 k-points) and 31 s (540 k-points) on 4 vCPUs (Intel Xeon).", "r²SCAN relaxation (8 atoms, 240 k-points, 2 steps): 7 s on 16 vCPUs (Intel Xeon).", "r²SCAN DFPT electron–phonon coupling with its ground state, Boltzmann resistivity and Eliashberg equations, with its SCF unconverged (8 atoms, 324 k-points, 12-point q-mesh): 3.9 h on 60 vCPUs (Intel Xeon).", "Together these used 237 vCPU-hours."]}}